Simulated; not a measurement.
{"formula": "Rb3Y3TiSe8", "space_group": "R-3m", "property": "electric field gradients and quadrupole couplings", "method": {"name": "r²SCAN+rVV10", "program": "dft", "known_error": "In our tests on 74 crystals, 83 quadrupole couplings of various elements lay typically 10% from the measured ones, and within 25% four times in five, though small ones can be far off."}, "notes": ["The gradients are for atoms at rest. Vzz is the tensor's principal value of largest size. A coupling is the size of eQVzz/h, for the isotope's tabulated quadrupole moment Q (Stone, IAEA, INDC(NDS)-0833, 2021). A site's number counts its element's sites in the structure's order.", "The remaining notes are on the crystal's structure and ground state.", "The gap in r²SCAN+rVV10 is typically 20 to 30% too narrow, by our tests."], "structure": {"cell": {"a": 8.122, "c": 24.168}, "sites": [["Rb", "9d", 0.5, 0, 0.5], ["Y", "9e", 0.5, 0, 0], ["Ti", "3a", 0, 0, 0], ["Se", "6c", 0, 0, 0.2671], ["Se", "18h", 0.1539, 0.8461, 0.0619]], "relaxed_in": "r²SCAN+rVV10", "starting_structure": "a calculated one from the Alexandria database"}, "values": {"sites": {"Rb": {"Vzz_1e21_V_per_m2": -6.23, "asymmetry": 0.24, "isotope": "87Rb", "quadrupole_coupling_size_MHz": 20.1, "highest_NQR_line_MHz": 10.1}, "Y": {"Vzz_1e21_V_per_m2": 2.34, "asymmetry": 0.31}, "Ti": {"Vzz_1e21_V_per_m2": -0.09, "asymmetry": 0.0, "Vzz_axis": "along c", "isotope": "49Ti", "quadrupole_coupling_size_MHz": 0.54, "highest_NQR_line_MHz": 0.116}, "Se1": {"Vzz_1e21_V_per_m2": 2.09, "asymmetry": 0.0}, "Se2": {"Vzz_1e21_V_per_m2": 8.99, "asymmetry": 0.13}}}, "ground_state": {"method": "r²SCAN+rVV10", "program": "dft", "energy_above_hull_meV_per_atom": 45, "magnetic_order": "none"}, "run_times": {"this_property": ["r²SCAN+rVV10 single point with electric field gradients (15 atoms, 108 k-points): 33 s on 4 vCPUs (Intel Xeon)."]}}